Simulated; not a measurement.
{"formula": "BP", "space_group": "F-43m", "property": "the optical frequencies, with the atoms that move in each", "method": {"name": "lattice dynamics at Γ, starting from the crystal as relaxed in PBEsol", "program": "our DFT code", "run_in": "PBEsol", "as_run": ["Our DFT code calculated the vibrations at Γ by perturbation theory in PBEsol, for the relaxed crystal."], "in_general": "The harmonic frequencies at the zone centre of the primitive cell are calculated in the ground state's own method and magnetic order, for a metal or an insulator. They leave out the longitudinal shift, anharmonicity and the rest of the zone, so they can't show that a crystal is stable. Against 15 or more crystals' measurements, r²SCAN's and HSE06's highest frequency was typically 2 or 3% off, more if soft. Our DFT code gives the force constants, or VASP the forces on displaced atoms, from which our own scripts take them. The scripts impose the crystal's symmetry and the acoustic sum rule, and find the modes."}, "notes": ["Our DFT code calculated the vibrations at Γ by perturbation theory in PBEsol, for the relaxed crystal."], "structure": {"cell": {"a": 4.52}, "sites": [["B", "4a", 0, 0, 0], ["P", "4c", 0.25, 0.25, 0.25]], "relaxed_in": "PBEsol", "starting_structure": "a measured one from the Crystallography Open Database"}, "values": {"lowest_optical_vibration_at_Γ_in_cm⁻¹": 812, "highest_vibration_at_Γ_without_the_longitudinal_shift_in_cm⁻¹": 812}, "notes_on_the_results": {"notes": ["Optical vibrations at Γ in cm⁻¹: 812 (×3). Its kinetic energy is 74% B and 26% P. In a polar crystal these are the transverse frequencies.", "Each element's frequency in cm⁻¹, if one of its atoms moved in every primitive cell, all in step, with the other atoms held, as a root mean square over sites and directions: B 699 and P 413. That leaves out the forces between an atom and its own copies, the nearest 3.2 Å away, so an atom that moved alone could be far faster. The root mean square of all the frequencies at Γ, with the three acoustic ones as zero, is 574 cm⁻¹."]}, "run_times": {"this_calculation": ["Our DFT code, PBEsol DFPT Γ-point phonons with their ground state (2 atoms, 7×7×7 k-mesh): 1 s on 4 vCPUs (Intel Xeon)."]}}